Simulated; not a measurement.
{"formula": "Mg2Ge2As3P", "space_group": "C2", "property": "piezoelectric response", "method": {"name": "r²SCAN, from the Berry phases and stresses of strained cells, the Born charges and the vibrations at Γ, at 0 K", "program": "dft", "known_error": "In our tests of r²SCAN on three crystals like wurtzite, d₃₃ was 2 to 20% from the measured one, and a soft crystal's coefficients, or those whose electrons' and atoms' parts largely cancel, can be much further off."}, "notes": ["The coefficients are the independent ones of one domain, in Voigt's notation, with x along a and y in the plane of a and b. e is for a held strain, and d for a free crystal.", "The remaining notes are on the crystal's structure and ground state.", "The gap in r²SCAN is typically 20 to 30% too narrow, by our tests."], "caution": "Some of these results are doubtful; see the notes after them.", "values": {"largest_longitudinal_e_C_per_m2": 0.1, "largest_longitudinal_d_pC_per_N": 1.3, "largest_shear_d_pC_per_N": 2.7, "size_of_hydrostatic_d_pC_per_N": 0.3, "largest_longitudinal_g_mV_m_per_N": 12.5, "largest_thickness_coupling_k2_percent": 0.1, "largest_shear_thickness_coupling_k2_percent": 0.3, "largest_clamped_film_e31f_C_per_m2": 0.11, "largest_harvesting_figure_GPa": 0.1, "e_C_per_m2": {"e14": 0.06, "e16": -0.09, "e21": -0.04, "e22": -0.01, "e23": 0.1, "e25": 0.02, "e34": 0.05, "e36": 0.03}, "d_pC_per_N": {"d14": 1.7, "d16": -2.3, "d21": -0.6, "d22": -0.4, "d23": 1.2, "d25": 0.2, "d34": 1.3, "d36": 0.7}, "elastic_constants_GPa": {"C11": 100, "C12": 49.3, "C13": 32.6, "C22": 98.3, "C23": 46.8, "C33": 109, "C44": 37.6, "C55": 26.0, "C66": 42.3, "C15": -16.5, "C25": 2.5, "C35": 8.0, "C46": 3.1}}, "structure": {"cell": {"a": 12.411, "b": 5.931, "c": 5.892, "beta": 117.86}, "sites": [["Mg", "4c", 0.1209, 0, 0.8637], ["Ge", "4c", 0.1235, 0.488, 0.3786], ["As", "2a", 0, 0.7149, 0], ["As", "4c", 0.2501, 0.7412, 0.727], ["P", "2b", 0, 0.2741, 0.5]], "relaxed_in": "r²SCAN", "starting_structure": "a calculated one from the Open Quantum Materials Database"}, "ground_state": {"method": "r²SCAN", "program": "dft", "energy_above_hull_meV_per_atom": 12, "magnetic_order": "none"}, "notes_on_the_results": {"notes": ["The longitudinal e is largest in size along (x, y, z) = (−0.78, 0.59, 0.20), at −0.10 C/m². Of that, +0.57 comes from the electrons with the atoms held, and −0.67 from the atoms' shifts.", "A plate's most nearly longitudinal thickness vibration has a coupling k² of up to 0.1%, with the plate's normal along (x, y, z) = (−0.79, 0.58, 0.19). Along it, the static permittivity with the cell held is 11.7, and the stiffness against stretching is 118 GPa. A shear thickness vibration's k² is up to 0.3%, with the normal along (x, y, z) = (−0.95, 0.00, 0.32). Its motion is along (x, y, z) = (0.00, 1.00, 0.00), with an e of 0.10 C/m² in size and a stiffness at zero field of 39.9 GPa. The static permittivity along that normal is 11.8.", "In a film that its substrate holds in the plane, the transverse coefficient e₃₁,f, which is the charge on its faces for a stretch in the plane, is up to 0.11 C/m² in size, with the film's normal along (x, y, z) = (−0.77, 0.62, 0.18). With that normal, e₃₁,f is +0.11 C/m² for a stretch along (x, y, z) = (−0.27, −0.56, 0.79), against +0.08 for one across that. Of the +0.11, −0.46 comes from the electrons with the atoms held, and +0.57 from the atoms' shifts. The harvesting figure e₃₁,f²/ε is up to 0.1 GPa, with the normal along (x, y, z) = (−0.76, 0.62, 0.18), where the film's relative permittivity is 11.7.", "In size, the largest longitudinal d is 1.3 pC/N, along (x, y, z) = (−0.77, 0.62, 0.18). The largest voltage coefficient g of a plate with electrodes on its faces, which is d over the free crystal's permittivity, both along its normal, is 12.5 mV m/N, along (x, y, z) = (−0.76, 0.62, 0.18). The largest shear coefficient of any cut is 2.7 pC/N in size, with the field along (x, y, z) = (0.88, 0.00, 0.47), and the shear in the plane normal to the field. The hydrostatic coefficient, which is the polarisation that an equal pressure on all sides gives, is 0.3 pC/N in size. For a field along the polar axis, in whichever sense gives the larger result, the least of the three principal strain coefficients is −0.6 pC/N. That is no further from zero than its error of 0.8 pC/N, so its sign isn't settled.", "The electrons' and the atoms' parts largely cancel, so e and the figures that follow from it are rough."]}, "run_times": {"this_property": ["r²SCAN DFPT Γ-point phonons, permittivity and Born charges with their ground state (8 atoms, 135 k-points, 476-point k-mesh for the density and further k-points of its own for the field's response): 2.5 min on 16 vCPUs (AMD EPYC).", "r²SCAN single point with Berry-phase polarisation, 5 runs (8 atoms, 6×6×6 k-mesh): 35 to 52 s each on 4 vCPUs (AMD EPYC), summing to 3.6 min.", "r²SCAN single point with Berry-phase polarisation, 4 runs (8 atoms, 6×6×6 k-mesh): 25 to 30 s each on 16 vCPUs (AMD EPYC), summing to 1.8 min.", "Together these used 84 vCPU-minutes."]}}